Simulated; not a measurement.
{"formula": "Sr2ZrO4", "space_group": "I4/mmm", "property": "band gap", "method": {"name": "HSE06, without phonons or spin–orbit coupling, but for the values that name the coupling", "program": "dft"}, "notes": ["Coordinates of k are in the reciprocal axes of the conventional cell."], "caution": "The crystal's structure or ground state is in some doubt; see the notes after the results.", "structure": {"cell": {"a": 4.12, "c": 12.752}, "sites": [["Sr", "4e", 0, 0, 0.3528], ["Zr", "2a", 0, 0, 0], ["O", "4c", 0, 0.5, 0], ["O", "4e", 0, 0, 0.1653]], "relaxed_in": "r²SCAN", "starting_structure": "a calculated one from the Materials Project"}, "values": {"band_gap_eV": 4.73, "gap_type": "indirect", "valence_top_at": "zone-boundary point k = (0.5, 0.5, 0)", "conduction_bottom_at": "Γ", "least_direct_gap_eV": 4.95, "least_direct_gap_at": "Γ", "band_gap_with_spin_orbit_eV": 4.73}, "ground_state": {"method": "r²SCAN", "program": "dft", "energy_above_hull_meV_per_atom": 34, "band_gap_eV": 3.77, "magnetic_order": "none"}, "notes_on_the_results": {"notes": ["Spin–orbit coupling doesn't change the gap in r²SCAN on this structure, and so is taken not to change HSE06's.", "The remaining notes are on the crystal's structure and ground state.", "Another structure of this formula, one built by analogy in space group P4_2/ncm, lies 20 meV per atom below the crystal."], "on_the_method": {"known_error": "In our tests on crystals other than halides to which it gave 4 to 6 eV, HSE06 missed 14 measured band gaps by 0.4 eV on average, nearly always too narrow, and 28 edges of absorption by as much, either way."}}, "run_times": {"this_property": ["HSE06 single point with band energies (7 atoms, 75 k-points, bands at 6 k-points): 6 s on 16 vCPUs (Intel Xeon).", "r²SCAN+SOC single point with band energies (7 atoms, 100 k-points, with a search for the band edges over many further k-points): 7 s on 16 vCPUs (AMD EPYC).", "Together these used 3.5 vCPU-minutes.", "Of these, the runs added for a study of the band edges with spin–orbit coupling (methods run: r²SCAN+SOC) used 1.9 vCPU-minutes.", "A calculation may also rest on runs that weren't added for it."]}}